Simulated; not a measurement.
{"formula": "VSbO4", "space_group": "Pnna", "property": "elastic stiffness", "method": {"name": "r²SCAN, from the stresses under strains of about 1% with the atoms relaxed, at 0 K", "program": "dft", "known_error": "In our tests of r²SCAN on semiconductors and insulators without moments, the bulk modulus was typically 6% from the measured one (167 crystals), and the shear modulus 4%, mostly too high (57)."}, "notes": ["The constants are the independent ones, in Voigt's notation, with x along a and y in the plane of a and b.", "The values leave out spin–orbit coupling.", "The remaining notes are on the crystal's structure and ground state.", "The gap in r²SCAN is typically 20 to 30% too narrow, by our tests."], "caution": "Some of these results are doubtful; see the notes after them.", "values": {"bulk_modulus_GPa": null, "shear_modulus_GPa": null, "young_modulus_GPa": null, "poisson_ratio": null, "elastically_stable": false, "elastic_constants_GPa": {"C11": 156, "C12": 41.6, "C13": 32.6, "C22": 197, "C23": 58.0, "C33": 124, "C44": 57.4, "C55": -2.3, "C66": 25.8}, "density_g_per_cm3": 5.24}, "measured": ["Measured on SbVO4 (P42/mnm): density 5980 kg/m³."], "structure": {"cell": {"a": 5.531, "b": 11.317, "c": 4.79}, "sites": [["V", "4d", 0.1555, 0.25, 0.25], ["Sb", "4c", 0.25, 0, 0.7019], ["O", "8e", 0.0789, 0.0986, 0.4105], ["O", "8e", 0.1602, 0.7021, 0.4982]], "relaxed_in": "r²SCAN", "starting_structure": "a guess, made by putting other elements into another crystal's structure, and relaxing or resizing it with learned potentials"}, "ground_state": {"method": "r²SCAN", "program": "dft", "energy_above_hull_meV_per_atom": 22, "magnetic_order": "none"}, "notes_on_the_results": {"notes": ["The crystal is mechanically unstable, and has no moduli: the strain ε₅ lowers its energy.", "The remaining notes are on the crystal's structure and ground state.", "The crystal lies 22 meV per atom above another structure of this formula, one from the Materials Project in space group I4_1md."]}, "run_times": {"this_property": ["r²SCAN relaxation in a fixed cell for the elastic constants, 7 runs (24 atoms, 60 k-points): from 15 s to 36 s (both of those: 7 steps) on 16 vCPUs, summing to 2.7 min."]}}